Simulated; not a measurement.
{"formula": "Rb2NpI4Br2", "space_group": "C2/m", "property": "relaxed structure and formation energy", "method": {"name": "r²SCAN+U (U = 1 eV on Np)", "program": "dft", "known_error": "On 18 oxides and halides of Np and Pu in our tests, each left out of the fit of its elements' energies, it missed measured formation enthalpies by 0.04 eV per atom on average, but, partly against estimated enthalpies, it put some halides 0.05 to 0.27 too low."}, "notes": ["A learned potential took the relaxation's first steps, and DFT finished it. No distortion of lower symmetry was looked for, except any that an order of spins or orbitals brings, so the crystal may be unstable against one.", "The values with spin–orbit coupling rest on a further run, with no atom moved and the spins started along c. All the others leave it out.", "The hull is built from a list of measured and predicted phases of these elements, in the same method. Most of those were relaxed by a learned potential and then loosely by DFT, which in a few left the potential's cell as it was.", "The energies of the metals with a U, and of O₂, F₂ and Cl₂, each have a shift that is fitted to measured formation enthalpies.", "In our tests on halides, partly against estimated enthalpies, the method favoured trivalent Np too much, by up to 0.25 eV per atom, which bears on the energy above the hull.", "The formation energy is relative to bcc Rb, Np's fitted energy, solid I₂ and solid Br₂.", "Our list of phases has no other structure of this formula, so none was compared.", "The moments on neptunium are the spins alone, without the orbital moment, which opposes the spin and is usually as large or larger. The real moments on neptunium, and their order, may be quite different, or they may vanish.", "Neptunium has no stable isotope, so this crystal is radioactive.", "Its gap is called direct or indirect in the zone of the magnetic cell, which is twice as large as the crystal's primitive cell and folds its bands.", "The formation energy isn't corrected for spin–orbit coupling.", "In our tests on NpO₂ and PuO₂, the gap in r²SCAN+U was 0.9 to 1.4 eV too narrow (against the measured gaps in McCleskey et al., J. Appl. Phys. 113, 013515, 2013).", "r²SCAN+U can choose the wrong magnetic order, or give one to a crystal that really has none."], "caution": "Some of these results are doubtful; see the notes after them.", "structure": {"cell": {"a": 13.892, "b": 8.398, "c": 8.505, "beta": 127.99}, "sites": [["Rb", "4i", 0.2483, 0, 0.7711], ["Np", "2a", 0, 0, 0], ["I", "8j", 0.0371, 0.2519, 0.285], ["Br", "4i", 0.2459, 0, 0.1813]], "relaxed_in": "r²SCAN+U (U = 1 eV on Np)", "before_relaxation": {"source": "a calculated one from the Alexandria database", "space_group": "C2/m", "cell": {"a": 14.138, "b": 8.492, "c": 8.544, "beta": 126.94}, "sites": [["Rb", "4i", 0.2474, 0, 0.7624], ["Np", "2a", 0, 0, 0], ["I", "8j", 0.0386, 0.2498, 0.2843], ["Br", "4i", 0.2383, 0, 0.1673]]}}, "values": {"formation_energy_eV_per_atom": -1.578, "energy_above_hull_meV_per_atom": 18, "band_gap_eV": 1.55, "gap_is_direct": false, "least_direct_gap_eV": 1.6, "density_g_per_cm3": 4.57, "volume_Å3_per_atom": 43.45, "magnetic_order": "antiferromagnetic", "kind_of_order_is_decided_in_this_method": true, "net_moment_μB_per_formula_unit": 0.0, "band_gap_with_spin_orbit_eV": 1.48, "dimensions_of_bonding": 3, "is_polar": false, "nearest_neighbours_Å": {"Np–Br": 2.75, "Np–I": 3.01, "Rb–Br": 3.51}, "neighbours": {"Rb": "3 Br (1 at 3.51 and 2 at 4.21 Å) and 8 I (4 at 3.90, 2 at 4.24 and 2 at 4.25 Å) [1 more Br at 5.00 Å]", "Np": "2 Br at 2.75 Å and 4 I at 3.01 Å [NpBr₂I₄ octahedron]", "I": "1 Np at 3.01 Å and 4 Rb (2 at 3.90, 1 at 4.24 and 1 at 4.25 Å)", "Br": "1 Np at 2.75 Å and 3 Rb (1 at 3.51 and 2 at 4.21 Å)"}, "lowest_mixture_of_other_formulas": [{"formula": "Rb2NpI5", "space_group": "Pnma", "share_of_atoms": 0.444, "formation_energy_eV_per_atom": -1.625, "structure_is_from": "Alexandria"}, {"formula": "RbI3", "space_group": "Pnma", "share_of_atoms": 0.222, "formation_energy_eV_per_atom": -0.909, "structure_is_from": "the Materials Project"}, {"formula": "Rb2NpBr5", "space_group": "Pnma", "share_of_atoms": 0.222, "formation_energy_eV_per_atom": -2.038, "structure_is_by_analogy": true}, {"formula": "NpBr3", "space_group": "P6_3/m", "share_of_atoms": 0.111, "formation_energy_eV_per_atom": -1.975, "structure_is_from": "the Materials Project"}], "energy_above_that_mixture_meV_per_atom": 18}, "notes_on_the_results": {"notes": ["The spins lie 8.1 Å or more apart and hardly couple, so they would be paramagnetic at all but the lowest temperatures.", "Occupations of the f shells' natural orbitals, out of 1 for each spin, with U = 1 eV on Np: Np, majority 1.00 × 3, 0.19, 0.18 × 2, 0.00 and minority 0.10, 0.09 × 2, 0.02 × 3, 0.00. These 5f orbitals are found without spin–orbit coupling, which would mix them, so the real states are combinations of them.", "The electrons with a U may settle in several states, and this is the lowest that a search found in this cell."]}, "run_times": {"relaxation_and_ground_state": ["The learned potential PET-OMat, first guess at the structure, which DFT may not use (9 atoms): 8 s on 4 vCPUs (AMD EPYC).", "r²SCAN+U single point, 9 runs (spin-polarised): from 54 s (9 atoms, 36 k-points, light settings) to 3.2 min (9 atoms, 24 k-points) on 4 vCPUs (Intel Xeon), summing to 12 min.", "r²SCAN+U single point, 4 runs (18 atoms, spin-polarised, light settings): from 10 s (18 k-points) to 25 s (16 k-points) on 16 vCPUs, summing to 68 s.", "r²SCAN+U search for the lowest filling of the orbitals, 2 runs (spin-polarised, light settings): 55 s (18 atoms, 4 k-points) and 3.9 min (9 atoms, 9 k-points) on 4 vCPUs (Intel Xeon).", "r²SCAN+U relaxation, 4 runs (spin-polarised): from 41 s (9 atoms, 128 k-points, 2 steps) to 6.1 min (18 atoms, 64 k-points, 2 steps) on 16 vCPUs, summing to 11 min.", "r²SCAN+U single point with band energies, 5 runs (18 atoms, spin-polarised): from 20 s (8 k-points, bands at 10 k-points) to 3.7 min (64 k-points, bands at 58 k-points) on 16 vCPUs, summing to 11 min.", "r²SCAN+U+SOC single point with band energies (18 atoms, 8 k-points, bands at 10 k-points): 2.6 min on 16 vCPUs (AMD EPYC).", "Together these used 7.9 vCPU-hours."]}}